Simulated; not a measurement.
{"formula": "Zr3Rh2", "space_group": "P4/mmm", "property": "optical response and colour of a metal", "method": {"name": "r²SCAN", "program": "dft", "known_error": "In our tests on 21 metals, its reflectance near 633 nm missed the measured one by 4 percentage points in the median, but by 19 to 28 in copper, TiN and AuAl₂, and in an earlier test by 38 in VN."}, "notes": ["The spectrum is that of independent particles, without local fields or spin–orbit coupling. The free electrons' damping isn't calculated, but taken as 0.1 eV. The transitions between bands are smeared by 0.1 eV, and their lifetimes, which would smooth peaks and dips, are left out.", "A reflectance is a flat surface's at normal incidence, and the colour is that of its mirror reflection in daylight. They and ε are means over polarisations. The film is free-standing and has that mean ε, and the sunlight is AM1.5G. The sphere is far smaller than the wavelength, and a value for a range is a mean over photon energy. The dip is the lowest clear local minimum from 390 to 750 nm, and its place is only rough.", "The lowest plasmon is taken as the first energy at which ε₁ rises through zero with an ε₂ under 2, or under 5 if that zero is sharp. The strongest peak of energy loss can lie far higher. Over 8 eV ε₁ often grazes zero, so the plasmon can be many eV wide, and another zero could have counted. Its energy hasn't been tested against measurement."], "structure": {"cell": {"a": 3.329, "c": 16.867}, "sites": [["Zr", "1a", 0, 0, 0], ["Zr", "1d", 0.5, 0.5, 0.5], ["Zr", "2g", 0, 0, 0.1891], ["Zr", "2g", 0, 0, 0.3783], ["Rh", "2h", 0.5, 0.5, 0.0944], ["Rh", "2h", 0.5, 0.5, 0.2804]], "relaxed_in": "r²SCAN", "starting_structure": "a calculated one from the Alexandria database"}, "values": {"unscreened_plasma_energy_of_free_electrons_eV": 4.31, "least_unscreened_plasma_energy_over_polarisations_eV": 3.2, "polarisation_of_plasmon_and_onset": "across c", "lowest_plasmon_eV": 11.87, "interband_onset_eV": null, "reflectance_percent": {"450 nm": 41, "550 nm": 53, "633 nm": 61, "650 nm": 63}, "permittivity_at_633_nm": {"ε1": -7.4, "ε2": 16}, "dip_in_reflectance": {"wavelength_nm": 460, "reflectance_percent": 41}, "interband_ε2": {"0.5 eV": 91, "0.75 eV": 68, "1 eV": 42, "1.25 eV": 33, "1.5 eV": 25, "2 eV": 15, "3 eV": 13, "5 eV": 11}, "plasmonic_quality_−ε1/ε2_at_633_nm": 0.47, "colour_CIELAB": {"L*": 78, "a*": 3, "b*": 12, "C*": 12}, "sunlight_absorbed_by_an_opaque_piece_percent": 37, "daylight_through_a_10_nm_film_percent": 32, "width_of_hyperbolic_range_eV": 0.0, "absorption_of_a_small_sphere_in_water_um2_per_um3": {"400 to 700 nm": 18, "700 to 1350 nm": 4.4}, "mean_interband_ε2_from_800_to_2500_nm": 49}, "ground_state": {"method": "r²SCAN", "program": "dft", "energy_above_hull_meV_per_atom": 47, "magnetic_order": "none"}, "notes_on_the_results": {"notes": ["The free electrons' plasma energy is 4.31 eV (4.8 across c and 3.2 along c). The plasmon is given for light polarised across c, where the crystal conducts best. That polarisation's ε₁ first rises through zero at 2.55 eV, but with an ε₂ of 9.6 that is too damped to count as a plasmon. The lowest zero that is sharp, or has little loss, is the plasmon at 11.87 eV.", "Up to 8 eV, the mean ε₂ of the transitions between bands has a local peak of 18 at 4.0 eV. For light polarised across c, the ε₂ of the transitions between bands is already over 1 at 0.3 eV, the lowest energy that is looked at, so no onset is given. A clear window, in which it stays under 1 just above the plasmon, is looked for only where the plasmon lies under 5 eV.", "Between 0.5 and 5 eV, a small sphere of it in water absorbs with its most prominent peak at 2.50 eV, where its cross-section for each volume is 22 μm² per μm³ and ε is −0.90 + 9.8i for the polarisation that absorbs most. By 5 eV that cross-section has risen further, to 47. The sphere's plasmon needs ε₁ near −3.5 and a small ε₂.", "From 2.32 eV to 2.54 eV, ε₁ is negative for one polarisation and positive for another, and that is the widest of several such stretches. But to count as hyperbolic it has to be larger in size than ε₂ in both, and no such range is 0.05 eV wide. Within that stretch it comes nearest at 2.49 eV, where ε is −1.1 + 9.9i across c and 1.4 + 14i along c."]}, "run_times": {"this_property": ["r²SCAN single point with independent-particle optics (10 atoms, 324 k-points, 162-point k-mesh for the optics, 179 bands, k·p interpolation between the k-points): 2.2 min on 4 vCPUs (Intel Xeon)."]}}